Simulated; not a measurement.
{"material": "amorphous Ti₅₁Al₂₆Nb₁₈Zr₅ oxide", "family": "optical oxide films and glasses", "design": {"base": "Ti", "second": "Al", "second_percent": 26, "third": "Zr", "third_percent": 5, "fourth": "Nb", "fourth_percent": 18}, "nominal_atomic_percent": {"Al": 8.78, "Nb": 6.08, "O": 66.22, "Ti": 17.23, "Zr": 1.69}, "method": "One cell of this glass, which learned potentials quenched from the melt and DFT then relaxed. One cell's values scatter about the glass's. Springs kept the hot anions from pairing. So fast a quench leaves more disorder than a real glass has, and the composition may really crystallise or unmix. VASP then calculated the cells in r²SCAN+rVV10 at one k-point, without spin. A cell counts as relaxed if no force is over 0.15 eV/Å. A learned potential proposes how the ions follow a strain or a field, and directions in which it slides are pinned. That can leave one cell's modulus a fifth too high. The moduli are Voigt's averages, an upper bound. Neighbours are counted within 1.32 times the cation's usual distance to its three nearest anions, and their means are over the cations. The mean bond length averages each kind of bond's median. The formation energy is from the elements' crystals and molecules, whose runs had their own cutoff and k-meshes, with no correction. The electrons' responses are plain r²SCAN's. The spectrum is of independent electrons on a finer mesh, with the empty bands raised by HSE06's shift. Tauc's line is fitted where α is 30,000 to 200,000 per cm, and no gap is given where it ends well below the cells' lowest transitions. The index is at 633 nm, from ε∞ in a finite field, with that spectrum's dispersion.", "check_against_measurements": {"summary": "Against measurements on dense films and bulk glasses of oxides and oxynitrides, this method's mean error, and its root-mean-square error in a change, were: density 1% low and 5% (45 cases); Young's modulus 18% low and 21% (29 cases); index 1% high and 3% (34 cases); dielectric constant κ 3% low and 37% (76 cases); Tauc gap 13% low and 23% (31 cases, and 1 with no value). Over amorphous materials of all sorts, they were 1% high and 2% for 50 bond lengths, and 1% high and 13% for 53 coordination numbers. No formation energy or thermal conductivity was compared.", "properties": {"density": {"bar": "met", "least_change_taken_as_resolved": "12%"}, "Young's modulus": {"bar": "missed, with an error in a change of 21% (23% among films), against a bar of 11% and 64% for predicting no change", "least_change_taken_as_resolved": "26%"}, "refractive index": {"bar": "missed, with an error in a change of 4.1% among films, against a bar of 3.5% and 19% for predicting no change", "least_change_taken_as_resolved": "7%"}, "dielectric constant κ": {"bar": "missed, with an error in a change of 37% (45% among films), against a bar of 15% and 90% for predicting no change", "least_change_taken_as_resolved": "57%"}, "Tauc gap": {"bar": "missed, with an error in a change of 23%, against a bar of 9% and 39% for predicting no change", "least_change_taken_as_resolved": "26%"}, "mean bond length": {"bar": "missed, with an error in a change of 2.7% among films, against a bar of 2% and 22% for predicting no change", "least_change_taken_as_resolved": "4%"}, "mean coordination number": {"bar": "missed, with an error in a change of 13% (15% among films), against a bar of 10% and 69% for predicting no change", "least_change_taken_as_resolved": "17%"}}}, "atoms_in_the_cell": {"Al": 8, "Nb": 6, "O": 65, "Ti": 17, "Zr": 2}, "density_g_per_cm3": 4.079, "youngs_modulus_gpa": 132.399, "mean_coordination": 5.545, "mean_bond_length_angstrom": 1.942, "formation_energy_ev_per_atom": -3.199, "static_dielectric_constant": 20.854, "refractive_index": 2.221, "tauc_gap_ev": 4.053, "bulk_modulus_gpa": 120.264, "shear_modulus_gpa": 50.284, "electronic_dielectric_constant": 4.683, "hse06_gap_between_levels_at_gamma_ev": 4.217, "failures": [], "structure_from_the_learned_potential": {"cubic_cell_side_angstrom": 10.462, "positions_angstrom": {"Al": [[7.392, 6.066, 4.431], [1.977, 9.263, 6.328], [9.901, 8.431, 7.969], [9.865, 6.447, 3.505], [9.561, 8.603, 5.144], [3.793, 2.992, 1.16], [10.057, 4.193, 5.599], [1.852, 0.004, 9.108]], "Nb": [[6.889, 5.784, 8.862], [6.097, 0.736, 4.943], [8.998, 6.918, 0.365], [9.127, 9.938, 0.245], [0.403, 4.399, 1.301], [3.027, 1.672, 4.886]], "O": [[9.427, 2.737, 4.759], [8.048, 8.437, 1.442], [2.758, 9.501, 7.863], [6.49, 7.491, 8.118], [9.761, 1.276, 6.914], [2.676, 7.364, 9.363], [6.917, 4.92, 7.18], [0.002, 3.713, 10.063], [8.715, 8.365, 9.443], [8.792, 5.743, 9.219], [2.659, 7.418, 1.692], [3.852, 6.232, 7.225], [7.459, 3.349, 1.397], [4.911, 9.376, 9.43], [7.272, 1.441, 3.546], [1.356, 1.634, 3.674], [3.386, 6.197, 4.13], [0.279, 9.575, 9.155], [2.863, 8.267, 5.184], [4.41, 3.553, 7.572], [1.68, 0.336, 5.581], [4.558, 0.893, 3.862], [4.327, 0.846, 6.222], [2.363, 2.533, 6.462], [0.305, 8.903, 6.479], [3.469, 1.086, 8.956], [2.36, 9.78, 0.286], [1.228, 4.477, 5.043], [5.938, 4.132, 9.428], [2.159, 3.861, 1.861], [9.864, 3.232, 2.287], [9.065, 1.164, 9.72], [4.737, 8.571, 6.802], [1.001, 5.818, 2.86], [10.306, 0.362, 1.446], [3.358, 3.55, 9.999], [3.524, 3.305, 4.134], [4.829, 4.349, 1.744], [2.08, 4.587, 8.318], [6.546, 10.274, 6.769], [6.114, 6.822, 5.464], [10.101, 3.995, 7.353], [2.11, 9.517, 3.018], [1.118, 1.676, 8.822], [7.964, 2.951, 8.53], [8.524, 8.27, 6.64], [7.11, 6.136, 0.451], [5.222, 1.816, 0.738], [5.309, 9.18, 1.996], [7.334, 0.167, 0.541], [7.111, 4.409, 3.664], [0.247, 6.829, 7.944], [9.454, 10.258, 4.497], [0.389, 7.79, 4.142], [0.503, 6.12, 0.059], [9.201, 5.776, 1.957], [6.362, 6.62, 2.906], [10.364, 8.288, 0.963], [4.929, 6.318, 9.542], [6.548, 9.325, 4.49], [2.99, 1.396, 1.518], [6.53, 2.357, 5.909], [9.125, 5.472, 4.853], [5.939, 1.464, 8.562], [8.411, 7.592, 4.001]], "Ti": [[4.232, 7.003, 5.7], [9.732, 2.302, 8.365], [2.114, 7.712, 3.475], [6.716, 8.463, 6.465], [10.385, 1.08, 5.181], [6.77, 8.395, 2.759], [2.361, 4.689, 3.729], [6.291, 3.159, 7.517], [1.519, 0.498, 2.176], [4.785, 0.15, 7.882], [0.367, 5.247, 8.638], [4.259, 7.798, 8.56], [8.187, 2.956, 3.232], [1.687, 7.91, 0.321], [2.583, 2.661, 8.245], [4.008, 4.824, 8.871], [6.444, 4.946, 1.829]], "Zr": [[7.097, 2.037, 10.247], [4.447, 10.425, 0.734]]}}, "structure_relaxed_by_dft": {"cubic_cell_side_angstrom": 10.457, "positions_angstrom": {"Al": [[7.386, 6.067, 4.422], [1.962, 9.264, 6.325], [9.872, 8.453, 7.968], [9.87, 6.448, 3.512], [9.544, 8.601, 5.148], [3.787, 2.988, 1.182], [10.043, 4.181, 5.602], [1.827, 0.01, 9.11]], "Nb": [[6.906, 5.756, 8.858], [6.081, 0.731, 4.907], [9.038, 6.93, 0.356], [9.129, 9.965, 0.211], [0.4, 4.393, 1.309], [2.994, 1.672, 4.914]], "O": [[9.388, 2.737, 4.772], [8.113, 8.461, 1.458], [2.715, 9.508, 7.862], [6.45, 7.462, 8.107], [9.792, 1.286, 6.95], [2.751, 7.3, 9.38], [6.924, 4.905, 7.165], [0.009, 3.733, 10.045], [8.689, 8.344, 9.432], [8.816, 5.727, 9.224], [2.718, 7.378, 1.727], [3.893, 6.216, 7.226], [7.441, 3.354, 1.397], [4.903, 9.359, 9.414], [7.254, 1.417, 3.506], [1.311, 1.654, 3.664], [3.385, 6.175, 4.164], [0.177, 9.686, 9.112], [2.867, 8.271, 5.192], [4.413, 3.55, 7.582], [1.652, 0.315, 5.534], [4.517, 0.85, 3.874], [4.302, 0.852, 6.232], [2.349, 2.522, 6.474], [0.295, 8.887, 6.473], [3.477, 1.071, 8.982], [2.343, 9.731, 0.254], [1.224, 4.441, 5.044], [5.978, 4.109, 9.432], [2.163, 3.868, 1.851], [9.849, 3.224, 2.29], [9.113, 1.3, 9.851], [4.743, 8.589, 6.808], [1.003, 5.814, 2.866], [10.243, 0.321, 1.525], [3.367, 3.535, 10.001], [3.512, 3.27, 4.082], [4.828, 4.357, 1.742], [2.093, 4.588, 8.321], [6.553, 10.282, 6.736], [6.108, 6.814, 5.459], [10.106, 4.016, 7.357], [2.107, 9.515, 3.01], [1.141, 1.695, 8.844], [7.954, 2.907, 8.472], [8.508, 8.27, 6.659], [7.134, 6.154, 0.444], [5.215, 1.815, 0.759], [5.338, 9.198, 1.975], [7.292, 0.12, 0.396], [7.113, 4.421, 3.647], [0.277, 6.88, 8.006], [9.388, 10.265, 4.54], [0.388, 7.805, 4.137], [0.538, 6.105, 0.077], [9.206, 5.788, 1.96], [6.365, 6.635, 2.892], [10.417, 8.29, 0.889], [4.974, 6.273, 9.567], [6.526, 9.299, 4.484], [2.952, 1.39, 1.494], [6.491, 2.362, 5.859], [9.127, 5.474, 4.86], [5.923, 1.461, 8.528], [8.411, 7.586, 4.012]], "Ti": [[4.228, 6.991, 5.687], [9.74, 2.338, 8.402], [2.118, 7.724, 3.482], [6.704, 8.468, 6.431], [10.346, 1.089, 5.202], [6.782, 8.405, 2.737], [2.357, 4.672, 3.732], [6.281, 3.143, 7.478], [1.477, 0.518, 2.206], [4.78, 0.134, 7.858], [0.386, 5.267, 8.64], [4.335, 7.768, 8.564], [8.163, 2.95, 3.21], [1.756, 7.84, 0.337], [2.614, 2.652, 8.286], [4.003, 4.832, 8.874], [6.446, 4.965, 1.808]], "Zr": [[7.077, 2.047, 10.221], [4.419, 10.43, 0.716]]}}, "run_times": ["melt and quench on the learned potential PET-MAD-S 1.6 (with VASP's single points, to correct its pressure), 6 runs (98 to 100 atoms): 4,086 to 12,830 s each on 4 vCPUs (AMD EPYC, Intel Xeon).", "r²SCAN+rVV10 relaxation in VASP, 6 runs (98 to 100 atoms): 491 to 3,725 s each on 16 vCPUs (AMD EPYC, Intel Xeon).", "r²SCAN response to a field in VASP, 4 runs (98 to 100 atoms): 1,771 to 2,126 s each on 16 vCPUs (AMD EPYC).", "r²SCAN+rVV10 force constants in VASP, 4 runs (98 to 100 atoms): 604 to 1,047 s each on 16 vCPUs (AMD EPYC, Intel Xeon).", "r²SCAN+rVV10 elastic constants in VASP, 6 runs (98 to 100 atoms): 1,105 to 2,037 s each on 16 vCPUs (AMD EPYC, Intel Xeon).", "HSE06 levels in VASP, 4 runs (98 to 100 atoms): 205 to 378 s each on 16 vCPUs (AMD EPYC, Intel Xeon).", "r²SCAN optical spectrum in VASP, 4 runs (98 to 100 atoms): 880 to 1,066 s each on 16 vCPUs (AMD EPYC)."]}